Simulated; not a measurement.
{"fragment": "CH3CH(CH2)CH3", "formula": "C4H9", "covered_by": "(Cp)*, 5 in the cell, or 2.7 a nm²", "abbreviations": {"CH3CH(CH2)CH3": "isobutyl, C4H9", "Cp": "cyclopentadienyl, C5H5"}, "face": "θ-CuAl₂(001)", "about": "Part of a network of reactions for the thermal atomic layer deposition of CuAl2 on itself. The slab was cut from the crystal at rev-vdW-DF2's lattice (a = 6.044, c = 4.870 Å), and is 7.1 Å thick, with its lowest 55% of atoms held and Al outermost. In rev-vdW-DF2 it had the lowest surface energy of 29 endings of 9 low-index faces that aren't polar, each in its smallest cell, at chemical potentials midway between those of the film's equilibria with its two neighbouring solids. In rev-vdW-DF2's tests of this slab with Cl, CO and an adatom, a finer k-mesh than the energies' moved an energy of adsorption by up to 0.07 eV (5.8%), a wider cell (where the site was the same) by 0.02 eV (1.8%), and more held layers by 0.10 eV (8.0%), where the percentages are of those energies' mean size. The film is taken to be this form of the crystal, though it may grow in another, or be amorphous.", "method": "Plane-wave PAW DFT in our DFT code. rev-vdW-DF2 made the structures and vibrations, from starts that learned potentials proposed, and r²SCAN+rVV10, optB88-vdW and RPBE are single points on those structures. optB88-vdW is close kin to rev-vdW-DF2, so their agreement shows little. RPBE has no dispersion, so it binds large fragments too weakly, to the slab and to each other. A star marks what is adsorbed. Energies are electronic, with no zero-point energy unless they say so. PET-MAD ran with D3 dispersion. The slab is Al80Cu30, with its lowest 60 atoms held, in a cell of 1.83 nm² by 25 Å, with a dipole correction. Its k-mesh is 2×2 shifted for structures and 3×3 for energies, which are extrapolated from a Gaussian smearing of 0.2 eV. Each energy had a search for lower electronic states. rev-vdW-DF2's also tested for a magnet, and the other methods have spin only where it found one. In a bond or a structure the slab's atoms are marked (s) and the layer's (l), and z is from the slab's highest atom under the layer alone. Atoms count as bonded within 1.22 times the sum of their covalent radii plus 0.1 Å, and hollows of different stacking aren't told apart. Wavenumbers are with the slab held still, so by the reduced mass the stretch of a bond to one of its atoms is too low, by up to about half where that atom is much the lighter. The layer is held still too, so the stretch of a heavy atom's bond to one of its light atoms can be several times too low. The layer's copies are spectators, and whatever the equation names is added to them. Every structure has that same count, which stay whole on the slab but are arranged anew, and its energy is taken against the layer alone, as its own search arranged it, which needn't be the lowest way. What is added can squeeze the spectators into the rest of a small cell, which can cost more than on a wide face at this coverage. Only a metal atom that is added, bare or in a complex, may bond to spectators, and not if one of its ligands is their like. Any other bond to one counts as another species, and so as another step. Whether such a layer would form, or last at a process's temperature, isn't tested here.", "the_layer_alone_in_rev-vdW-DF2": {"copies_by_their_bonds": {"C to 1 Al (×3)": 4, "C to 1 Al (×2)": 1}}, "known_errors": ["Against 9 binding energies of H, O and small molecules on Ru, Rh and Ir, derived from measurements, the mean absolute error was 0.33 eV (29% of the mean size) in rev-vdW-DF2, 0.49 (43%) in r²SCAN+rVV10, 0.33 (29%) in optB88-vdW and 0.29 (25%) in RPBE. In rev-vdW-DF2, all of them were too strong. RPBE's error is mostly that of NH₃ and two alkanes, which it binds too weakly or not at all. In rev-vdW-DF2, 7 differences between them of over 0.2 eV (0.61 on average) were 25% off, and 100% had the right sign. So rev-vdW-DF2 missed our pass mark (0.2 eV and 25%, with differences under 50% off and 85% right in sign). Trends between faces are barely tested. No measured case had a halogen, a precursor or a large ligand, or was on Mo or a compound.", "That check is of clean faces. Among spectators only two values were checked, water's binding among O on Ru and CO's barrier to burning among O on Rh (with 0.44 of a layer, against the measured 0.5), and the mean absolute error was 0.18 eV (20% of the mean size) in rev-vdW-DF2, 0.33 (37%) in r²SCAN+rVV10, 0.18 (21%) in optB88-vdW and 0.27 (30%) in RPBE. These are too few for a pass.", "A lower arrangement may exist. A fragment that is no step's reactant has seldom had such a start.", "Of 161 random states and tops on covered faces, a search twice as long from another seed found one lower by over 0.1 eV for 29 (18%), by 1.12 eV at most, and only a higher one for 25. It found one for 1 of the 2 that had none.", "In 14 random cases with no spin in the narrower cells, VASP's r²SCAN+rVV10 gave the saddles' heights over their two ends within 0.008 eV of this program's on average (1.0% of their mean size), and 0.04 eV at worst."], "search": "The learned potential PET-MAD relaxed 122 starts, and then 64 changes to the lowest. Some were set aside, as it bonded to a spectator (17 starts); a spectator broke up (5 starts); a spectator rose out of contact with the slab (1 start); one of the slab's atoms left its site (1 start). Another learned potential relaxed the lowest again. DFT relaxed 4 of the proposed structures.", "reaction": "4 CH4(g) → CH3CH(CH2)CH3* + 3.5 H2(g)", "its_energy_eV": {"covered": {"rev-vdW-DF2": 2.86, "r²SCAN+rVV10": 3.21, "optB88-vdW": 2.65, "RPBE": 4.35, "range": "1.70 eV, 52% of their mean size (0.56 eV without RPBE)", "signs": "agree"}, "clean": {"rev-vdW-DF2": 1.97, "r²SCAN+rVV10": 2.29, "optB88-vdW": 1.87, "RPBE": 2.99}}, "rise_from_the_clean_face_eV": {"rev-vdW-DF2": 0.9, "r²SCAN+rVV10": 0.92, "optB88-vdW": 0.78, "RPBE": 1.36, "range": "0.58 eV, 59% of their mean size (0.14 eV without RPBE)", "signs": "agree"}, "in_rev-vdW-DF2": {"bonded": "C to 1 Al", "bonded_on_the_clean_face": "C to 1 Al", "bonds_to_the_slab_Å": {"C1–Al(s)": [2.03]}, "own_bonds_Å": {"C1–C4": 1.54, "C4–C6": 1.53, "C4–C10": 1.53}, "bader_charge_e": -0.71, "bader_charges_e": {"C1": -0.64, "C4": 0.08, "C6": 0.01, "C10": 0.03}, "work_function_eV": {"the_layer_alone": 4.18, "with_it": 4.31}, "to_the_nearest_spectators_Å": ["H5–H(l) 2.10", "H8–H(l) 2.14", "H3–H(l) 2.42"], "structure_Å": "C1 0.00 0.00 2.19; H2 0.63 0.85 2.52; H3 -1.04 0.29 2.46; C4 0.38 -1.27 2.97; H5 -0.11 -2.13 2.47; C6 1.88 -1.55 2.98; H7 2.10 -2.53 3.44; H8 2.42 -0.78 3.56; H9 2.30 -1.55 1.96; C10 -0.15 -1.22 4.40; H11 0.07 -2.15 4.95; H12 0.31 -0.38 4.95; H13 -1.24 -1.07 4.42; Al(s) 0.00 0.07 0.16; H(l) -0.31 -4.16 1.95; H(l) 3.35 0.70 2.33; H(l) -1.16 2.62 3.08"}, "notes": ["Some of the clean face's values are from a cell of another width."], "run_times": ["a search for a fragment's layers with the learned potential PET-MAD (260 atoms): 10,960 s on 16 vCPUs (AMD EPYC).", "anneals by molecular dynamics, and relaxations with a learned potential, and not DFT (160 atoms): 106 s on one shared H100.", "relaxations with a learned potential, and not DFT, 2 runs (160 to 173 atoms): 2 s each on one shared H100.", "rev-vdW-DF2 relaxation of a slab in our DFT code, 9 runs (160 to 173 atoms): 115 to 785 s each on 16 vCPUs (AMD EPYC).", "rev-vdW-DF2 single point on a slab in our DFT code, with a search for lower electronic states, 3 runs (160 to 173 atoms): 48 to 379 s each on 16 vCPUs (AMD EPYC).", "a search for a fragment's poses with the learned potential PET-MAD (123 atoms): 773 s on 16 vCPUs (AMD EPYC).", "a search for a fragment's poses among spectators with the learned potential PET-MAD (173 atoms): 1,481 s on 16 vCPUs (Intel Xeon).", "r²SCAN+rVV10 single point on a slab in our DFT code, with a search for lower electronic states, 2 runs (160 to 173 atoms): 266 to 414 s each on 16 vCPUs (AMD EPYC).", "optB88-vdW single point on a slab in our DFT code, with a search for lower electronic states, 2 runs (160 to 173 atoms): 156 to 193 s each on 16 vCPUs (AMD EPYC, Intel Xeon).", "RPBE single point on a slab in our DFT code, with a search for lower electronic states, 2 runs (160 to 173 atoms): 77 to 92 s each on 16 vCPUs (AMD EPYC).", "rev-vdW-DF2 force constants of an adsorbate by finite differences in our DFT code, 3 runs (173 atoms): 635 to 1,222 s each on 16 vCPUs (AMD EPYC, Intel Xeon)."]}